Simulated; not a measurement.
{"material": "amorphous SiO₂/largely crystalline HfO₂ with an oxide layer of 50% Pr and 50% Ti, at 3.6×10¹⁴ cations/cm²", "family": "thinner and thicker dipole layers between amorphous silica and largely crystalline hafnia", "design": {"dopant": "Pr", "codopant": "Ti", "share": 50, "cations": 4}, "added_cations_1e14_per_cm2": {"Pr": 1.81, "Ti": 1.81}, "method": "Learned potentials made this structure. NEP89 quenched the two films, and PET-MAD relaxed them, and then, with every mass set to 25 u, melted the middle of the stack at 5000 K, held it at 3200 K for 4.5 ps, cooled it to 1400 K in 9 ps and then to 100 K, and relaxed it. r²SCAN in our DFT code at 500 eV (PAW, Γ point, dipole correction) then relaxed it for up to 12 steps, towards 0.12 eV/Å. Atoms tagged 0 stayed where the potentials put them, and those tagged 2 moved as one body. The undoped stacks' and crystalline oxides' values were calculated beforehand in our DFT code, with the same PAW files. A threshold shift is the vacuum step of a blank, which is the same stack with a layer of HfO₂, less this stack's. The learned potential is poor for open 4f shells, so it melted La in place of Pr, and only the DFT relaxation tells the two apart. There Pr is trivalent, with its 4f electrons held in the core, so their levels are left out of the gap. The blank's layer has as many cations as this one. What HSE06 adds to the blank is taken from a blank with eight. No cell was tested for whether bonds still join the silica to the hafnia.", "check_against_measurements": "At this dose the method failed its check. With La, Al and Y, mean shifts from the blank were 0.165 V off, where predicting no shift gives 0.166, though the three came out in the measured order. From the stack with no layer, which wasn't the check's zero, they were 0.05 V off. The measured values were interpolated or scaled from other doses, and the other elements and quantities are unchecked at this one. No measured shift was compared for Pr. Measured with Ti alone, in other stacks: about +0.25 V for 1 nm of its oxide (Maeng et al., Applied Physics Letters 96, 082905, 2010).", "limits": "There is no silicon channel, gate metal or fixed charge, and the layer was put at the interface by hand. The potentials have no explicit long-range electrostatics. PET-MAD's energies favour large dipoles more than r²SCAN's do, so it probably exaggerates differences between layers. The slab's free faces can set its gap. The melt's height is fixed by an assumed volume for each oxide, which the added thickness mostly repeats.", "note": "This is one small glass. Its step scatters from glass to glass by 0.6 to 1.2 V, depending on the layer, so only the mean of many is a prediction. A state's shares are as our DFT code divides it among the atoms, and another division would give other shares.", "caution": "Some of these results are doubtful; see the notes after them.", "zero_of_the_shifts": "The blank only adds HfO₂ to HfO₂, which should shift nothing, yet its vacuum step lies 0.21 ± 0.05 V from that of the stack with no layer, for an unknown cause. So the zero of these shifts is unsure by about that much, and those from the blank were mostly more negative than the measured ones.", "threshold_shift_of_all_cells_V": {"mean": -0.266, "standard_error": 0.067, "cells": 128, "mean_from_the_stack_with_no_layer": -0.053}, "r2SCAN": {"vacuum_step_hafnia_less_silica_eV": -1.516, "slab_gap_eV": 3.307, "highest_filled_state_shares": {"O": 0.95, "Si": 0.0, "Hf": 0.05, "Ti": 0.0, "Pr": 0.0}, "lowest_empty_state_shares": {"O": 0.2, "Si": 0.01, "Hf": 0.02, "Ti": 0.75, "Pr": 0.01}, "threshold_shift_V": -0.8, "largest_force_left_eV_per_angstrom": 0.055, "dopants": {"Pr": {"effective_coordination_number": 5.14, "oxygen_bond_angstrom": 2.415, "share_of_its_oxygens_on_Si": 0.64, "share_of_its_oxygens_on_Hf": 0.64}, "Ti": {"effective_coordination_number": 4.34, "oxygen_bond_angstrom": 1.872, "share_of_its_oxygens_on_Si": 0.11, "share_of_its_oxygens_on_Hf": 0.89}}, "Si_O_Si_bridges": 43, "oxygens_on_one_Si": 10, "O_O_bonds": 0}, "structure_from_the_learned_potentials": {"cell_angstrom": [10.5, 10.5, 28.0], "elements": "O O Si O Si O O O O O Si Si O O O O O O O Si O O Si O O O O O Si O O O O Si O Si O Si O O Si O O O Si O O O Si O Si Si Si Si Si O O O O O O O O O Si Si Si Si O Si O Si Hf O O O Hf Hf O O O O O O Hf Hf O O O O O O O O O O O O O O O Hf Hf O O Hf Hf O O Hf Hf O O O Hf O O Hf Hf Hf O Hf O O O O O Hf O O Hf Hf O Hf O O O O Hf Hf O O Hf Hf O Ti O O Pr Pr O O O Ti O", "tags": "00010011011110000011101100110101000001010110010010111111110011111000000011221221212122212111122122222211211112222122112211212112221121111212111211111111111", "positions_angstrom": [[3.497, 2.172, 6.317], [4.709, 10.22, 8.644], [0.591, 2.062, 8.679], [7.496, 2.595, 9.473], [2.102, 1.363, 6.327], [1.678, 7.81, 5.219], [0.723, 1.953, 10.258], [3.165, 1.048, 10.377], [9.574, 1.588, 8.335], [8.639, 0.319, 10.458], [6.908, 4.056, 9.882], [0.15, 10.064, 12.862], [5.787, 3.98, 11.084], [1.025, 2.388, 5.662], [9.637, 4.157, 6.41], [4.038, 8.484, 5.871], [7.383, 0.137, 8.286], [5.687, 0.768, 6.477], [4.836, 8.106, 10.782], [5.406, 3.867, 12.695], [9.936, 6.391, 10.619], [10.448, 8.305, 8.952], [4.561, 1.024, 9.604], [9.763, 9.066, 11.912], [1.365, 6.654, 7.6], [8.922, 6.267, 8.03], [8.166, 8.134, 9.875], [2.329, 7.882, 9.882], [2.509, 8.99, 5.977], [5.523, 7.891, 13.45], [2.26, 10.498, 5.452], [1.452, 0.277, 12.188], [4.19, 7.248, 8.248], [8.236, 1.189, 9.154], [9.948, 6.637, 5.684], [6.011, 10.142, 7.618], [7.526, 5.428, 5.99], [3.835, 7.19, 9.844], [5.747, 3.474, 6.392], [7.062, 9.232, 11.818], [4.978, 2.168, 6.931], [0.726, 9.268, 14.178], [1.474, 4.574, 14.281], [4.911, 2.234, 8.574], [9.001, 5.64, 6.539], [2.596, 7.104, 13.257], [5.216, 6.1, 6.352], [1.629, 1.094, 7.875], [8.864, 5.745, 11.748], [0.963, 3.523, 8.039], [5.557, 8.716, 12.078], [9.347, 7.183, 9.298], [5.623, 1.039, 12.33], [1.93, 1.589, 11.294], [8.437, 9.305, 10.975], [3.627, 5.726, 10.398], [4.829, 2.326, 12.834], [9.901, 5.088, 12.814], [6.573, 4.87, 8.445], [2.074, 9.091, 7.53], [8.101, 4.8, 10.678], [5.742, 1.005, 10.718], [7.887, 6.674, 12.613], [4.803, 10.134, 12.638], [8.187, 0.54, 14.036], [6.244, 4.941, 6.838], [4.938, 7.596, 6.88], [1.471, 7.997, 8.525], [6.199, 8.6, 7.152], [1.042, 6.544, 6.001], [1.518, 5.007, 5.717], [0.704, 3.779, 6.436], [10.281, 5.458, 14.804], [4.513, 7.97, 18.185], [6.281, 6.504, 20.966], [9.781, 3.981, 20.776], [8.265, 0.431, 17.3], [8.031, 5.388, 21.258], [8.027, 9.268, 22.712], [9.366, 7.268, 14.978], [6.281, 3.979, 20.774], [6.248, 4.447, 16.86], [2.781, 6.503, 20.967], [9.636, 0.723, 13.344], [4.53, 5.389, 21.258], [1.029, 0.141, 21.244], [8.034, 6.829, 22.778], [6.682, 4.003, 13.742], [9.78, 1.26, 20.958], [1.189, 6.744, 15.67], [10.005, 6.095, 18.036], [2.69, 1.973, 16.842], [7.96, 2.556, 17.747], [4.528, 9.268, 22.716], [4.531, 6.828, 22.781], [6.596, 6.946, 15.999], [6.278, 9.232, 20.762], [4.529, 4.015, 22.727], [9.781, 6.506, 20.956], [4.529, 1.573, 22.772], [9.781, 9.234, 20.76], [6.282, 7.978, 22.348], [6.284, 3.757, 18.767], [3.916, 7.205, 15.69], [2.781, 9.229, 20.762], [7.223, 3.292, 15.531], [9.518, 4.196, 18.108], [4.418, 10.359, 19.159], [8.271, 1.483, 15.371], [1.03, 5.389, 21.257], [9.781, 7.976, 22.343], [1.031, 4.015, 22.729], [1.03, 1.572, 22.775], [1.176, 8.02, 18.999], [2.781, 7.978, 22.349], [2.78, 1.255, 20.956], [4.469, 2.718, 18.474], [6.133, 9.146, 18.676], [9.781, 2.722, 22.356], [6.28, 2.721, 22.354], [7.917, 0.057, 19.166], [3.052, 5.704, 14.634], [8.029, 4.014, 22.73], [9.675, 9.214, 17.161], [2.779, 3.979, 20.773], [1.985, 9.153, 16.552], [3.764, 4.709, 16.33], [4.529, 0.139, 21.242], [1.026, 6.827, 22.778], [6.28, 1.256, 20.96], [7.419, 7.624, 14.374], [2.339, 2.167, 18.798], [8.03, 1.572, 22.776], [2.678, 9.158, 18.54], [0.769, 3.307, 18.537], [5.002, 5.327, 18.985], [1.501, 0.368, 19.023], [1.029, 9.267, 22.714], [9.652, 7.884, 18.825], [8.03, 0.142, 21.243], [7.659, 7.852, 18.813], [5.538, 2.184, 15.69], [5.063, 6.28, 17.097], [2.78, 2.721, 22.352], [7.955, 4.87, 19.177], [0.403, 8.396, 15.838], [6.596, 10.103, 16.983], [2.225, 2.94, 12.042], [3.283, 8.93, 14.384], [1.897, 5.127, 11.704], [7.904, 9.55, 14.527], [4.218, 4.834, 13.203], [7.064, 1.124, 13.045], [4.203, 2.912, 16.631], [9.156, 4.265, 15.995]]}, "structure_after_r2SCAN": {"cell_angstrom": [10.5, 10.5, 28.0], "elements": "O O Si O Si O O O O O Si Si O O O O O O O Si O O Si O O O O O Si O O O O Si O Si O Si O O Si O O O Si O O O Si O Si Si Si Si Si O O O O O O O O O Si Si Si Si O Si O Si Hf O O O Hf Hf O O O O O O Hf Hf O O O O O O O O O O O O O O O Hf Hf O O Hf Hf O O Hf Hf O O O Hf O O Hf Hf Hf O Hf O O O O O Hf O O Hf Hf O Hf O O O O Hf Hf O O Hf Hf O Ti O O Pr Pr O O O Ti O", "tags": "00010011011110000011101100110101000001010110010010111111110011111000000011221221212122212111122122222211211112222122112211212112221121111212111211111111111", "positions_angstrom": [[3.497, 2.172, 6.317], [4.709, 10.22, 8.644], [0.591, 2.062, 8.679], [7.483, 2.581, 9.445], [2.102, 1.363, 6.327], [1.678, 7.81, 5.219], [0.73, 1.974, 10.256], [3.171, 1.047, 10.351], [9.574, 1.588, 8.335], [8.628, 0.306, 10.451], [6.892, 4.034, 9.854], [0.156, 9.968, 12.75], [5.74, 3.95, 11.012], [1.025, 2.388, 5.662], [9.637, 4.157, 6.41], [4.038, 8.484, 5.871], [7.383, 0.137, 8.286], [5.687, 0.768, 6.477], [4.828, 8.002, 10.772], [5.365, 3.805, 12.61], [9.918, 6.361, 10.592], [10.448, 8.305, 8.952], [4.568, 1.02, 9.597], [9.752, 8.982, 11.814], [1.365, 6.654, 7.6], [8.922, 6.267, 8.03], [8.136, 8.117, 9.813], [2.329, 7.883, 9.877], [2.509, 8.99, 5.977], [5.512, 7.844, 13.417], [2.26, 10.498, 5.452], [1.461, 0.164, 12.077], [4.19, 7.248, 8.248], [8.236, 1.189, 9.154], [9.948, 6.637, 5.684], [6.011, 10.142, 7.618], [7.526, 5.428, 5.99], [3.798, 7.126, 9.827], [5.747, 3.474, 6.392], [7.045, 9.193, 11.77], [4.978, 2.168, 6.931], [0.721, 9.139, 14.039], [1.404, 4.4, 14.221], [4.911, 2.234, 8.574], [9.001, 5.64, 6.539], [2.479, 6.897, 13.12], [5.216, 6.1, 6.352], [1.629, 1.094, 7.875], [8.846, 5.703, 11.709], [0.963, 3.523, 8.039], [5.554, 8.653, 12.036], [9.345, 7.184, 9.283], [5.609, 0.967, 12.299], [1.929, 1.539, 11.28], [8.415, 9.276, 10.916], [3.532, 5.65, 10.306], [4.812, 2.262, 12.768], [9.871, 5.023, 12.762], [6.573, 4.87, 8.445], [2.074, 9.091, 7.53], [8.094, 4.74, 10.661], [5.76, 0.961, 10.693], [7.854, 6.636, 12.545], [4.775, 10.064, 12.587], [8.227, 0.451, 13.933], [6.244, 4.941, 6.838], [4.938, 7.596, 6.88], [1.471, 7.997, 8.525], [6.199, 8.6, 7.152], [1.042, 6.544, 6.001], [1.518, 5.007, 5.717], [0.704, 3.779, 6.436], [10.243, 5.302, 14.763], [4.47, 7.756, 18.037], [6.21, 6.277, 20.744], [9.71, 3.754, 20.554], [8.234, 0.216, 17.103], [7.96, 5.161, 21.036], [7.956, 9.041, 22.49], [9.343, 7.125, 14.887], [6.21, 3.752, 20.552], [6.232, 4.291, 16.681], [2.71, 6.276, 20.745], [9.656, 0.649, 13.213], [4.459, 5.162, 21.036], [0.958, -0.086, 21.022], [7.963, 6.602, 22.556], [6.655, 3.944, 13.631], [9.709, 1.033, 20.736], [1.16, 6.592, 15.588], [9.985, 5.82, 17.89], [2.653, 1.715, 16.62], [7.868, 2.344, 17.613], [4.457, 9.042, 22.493], [4.46, 6.601, 22.559], [6.576, 6.835, 15.919], [6.207, 9.005, 20.54], [4.458, 3.788, 22.505], [9.71, 6.279, 20.734], [4.457, 1.346, 22.55], [9.71, 9.008, 20.538], [6.21, 7.751, 22.126], [6.227, 3.531, 18.557], [3.883, 7.031, 15.55], [2.71, 9.002, 20.539], [7.196, 3.137, 15.373], [9.454, 3.932, 17.984], [4.36, 10.168, 18.934], [8.328, 1.372, 15.272], [0.958, 5.162, 21.034], [9.71, 7.749, 22.121], [0.96, 3.788, 22.506], [0.959, 1.345, 22.552], [1.135, 7.784, 18.76], [2.71, 7.751, 22.127], [2.709, 1.028, 20.734], [4.404, 2.51, 18.259], [6.097, 8.941, 18.46], [9.71, 2.495, 22.134], [6.209, 2.494, 22.132], [7.851, -0.155, 18.958], [2.975, 5.54, 14.555], [7.958, 3.788, 22.508], [9.65, 9.011, 17.014], [2.708, 3.752, 20.551], [2.005, 9.012, 16.342], [3.735, 4.496, 16.175], [4.458, -0.088, 21.02], [0.955, 6.6, 22.556], [6.209, 1.029, 20.738], [7.409, 7.549, 14.324], [2.305, 1.91, 18.578], [7.959, 1.346, 22.554], [2.647, 8.921, 18.329], [0.719, 3.02, 18.352], [4.924, 5.103, 18.798], [1.452, 0.122, 18.808], [0.958, 9.04, 22.492], [9.608, 7.619, 18.654], [7.959, -0.085, 21.021], [7.618, 7.638, 18.636], [5.541, 1.992, 15.526], [5.024, 6.083, 16.938], [2.709, 2.494, 22.13], [7.878, 4.667, 18.984], [0.384, 8.253, 15.708], [6.565, 9.9, 16.765], [2.218, 2.839, 12.099], [3.219, 8.752, 14.204], [1.82, 5.024, 11.661], [7.985, 9.46, 14.44], [4.165, 4.75, 13.113], [7.048, 1.053, 13.022], [4.147, 2.685, 16.419], [9.102, 4.07, 15.884]]}, "notes_on_the_results": {"known_limit": "Where our DFT code holds a lanthanide's 4f shell in the core, it uses pslibrary's PAW files with an added f projector. That projector was set by agreement with VASP, so a repeat in VASP isn't wholly independent. "}, "run_times": ["melt and quench of 2 cells with the learned potential PET-MAD, 64 runs (155 atoms): 2,982 to 7,378 s each on 4 vCPUs (AMD EPYC, Intel Xeon).", "r²SCAN relaxation in our DFT code, 128 runs (155 atoms): 131 to 1,157 s each on 16 vCPUs (AMD EPYC, Intel Xeon).", "HSE06 single point in our DFT code, 4 runs (155 atoms): 582 to 663 s each on 16 vCPUs (AMD EPYC)."]}